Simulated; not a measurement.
{"series": "Si3H8* + F* → SiH3SiH2SiH2* + HF* on TaSi₂(10-12)", "what_changes": "the layer that covers the face", "about": "These values are gathered from the members' own records, and the series may have further members that aren't given here. A pair of members is compared in the methods that have both. The methods disagree on it if two put it in opposite orders, each by more than any stated margin, and it's otherwise too close to tell if one is within that margin. Signs are counted likewise. A percentage is null where the mean size is within the margin. Agreement between methods doesn't show that they're right.", "quantities": [{"quantity": "the top above the reactants, in eV", "methods_and_checks": ["Plane-wave PAW DFT. rev-vdW-DF2 made the structures and vibrations, from starts that learned potentials proposed, and r²SCAN+rVV10, optB88-vdW and RPBE are single points on those structures. optB88-vdW is close kin to rev-vdW-DF2, so their agreement shows little. RPBE has no dispersion, so it binds large fragments too weakly, to the slab and to each other. A star marks what is adsorbed. Energies are electronic, with no zero-point energy unless they say so. PET-MAD ran with D3 dispersion. A covered cell keeps its whole layer, and no barrier to getting through that is counted. Against 15 barriers of small molecules on Ru, Rh, Ir and NiAl, derived from measurements (three are those of functionals that match molecular beams, one of them RPBE), the mean absolute error was 0.41 eV (46% of the mean size) in rev-vdW-DF2, 0.50 (55%) in r²SCAN+rVV10, 0.35 (39%) in optB88-vdW and 0.16 (18%) in RPBE. On average rev-vdW-DF2 put the 7 from the gas 0.56 eV (77%) too low, the 5 splittings on the surface 0.29 eV (31%) too low and the 3 recombinations 0.28 eV (22%) too high. In rev-vdW-DF2, 29 differences between them of over 0.2 eV (0.87 on average) were 58% off, and 86% had the right sign. So rev-vdW-DF2 missed our pass mark (0.2 eV and 25%, with differences under 50% off and 85% right in sign). RPBE met it. Trends between faces are barely tested. No measured case had a halogen, a precursor or a large ligand, or was on Mo or a silicide. That check is of clean faces. Among spectators only two values were checked, water's binding among O on Ru and CO's barrier to burning among O on Rh (with 0.44 of a layer, against the measured 0.5), and the mean absolute error was 0.18 eV (20% of the mean size) in rev-vdW-DF2, 0.33 (37%) in r²SCAN+rVV10, 0.18 (21%) in optB88-vdW and 0.27 (30%) in RPBE. These are too few for a pass."], "members": [{"member": "none", "note": "On the lowest proposed path DFT couldn't converge this step's saddle, so the barrier is only an estimate, which may be too high or too low.", "r²SCAN+rVV10": 2.04, "optB88-vdW": 1.91, "RPBE": 2.05}, {"member": "F*, 24 in the cell, or 15.7 a nm²", "note": "Its own record lists doubts. ", "rev-vdW-DF2": 3.45, "r²SCAN+rVV10": 3.74, "optB88-vdW": 3.59, "RPBE": 3.68}]}]}